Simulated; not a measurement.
{"formula": "CeCuGa3", "space_group": "I4mm", "property": "orbital make-up of the electronic states", "method": {"name": "r²SCAN, with Löwdin's projections of the states", "program": "our DFT code", "known_error": "In our tests on 61 crystals, our DFT code and VASP agreed within 0.05 eV on a centre and 1 point on a share nine times in ten, but another choice of orbitals often changes a share by 10 to 60% of itself, and typically moves a centre by 0.1 eV, or by 0.3 for an early metal's d and 0.7 for a metal's p."}, "notes": ["Our DFT code projects the states on free atoms' orbitals, made orthogonal by Löwdin's method, and our own script averages over energy, so counts and shares are approximate.", "A shell's centre is the mean energy of the middle 80% of its filled states, over all its element's atoms, and its marks are the means around their 10% and 90% points. Its count includes its share of the bonds, so a formally empty shell has one too.", "Energies are from the Fermi level, and states are counted down to −12 eV, or −17 for Ce 5d, Ga 4s and Ga 4p. A shell may have gaps between its marks, so its centre is a mean and needn't be a level. Weight in a distant band can pull a mark far out, and the centre too.", "Densities of states are of both spins, and are converged to about 5%, except beside narrow peaks and in dips. Those at the Fermi level are averaged over about 0.1 eV, so beside a steep edge they take in its tail.", "The rest of the states lies in shells that aren't named, such as most elements' outer s, or in no orbital, as between the atoms. Most metals' empty p shells aren't projected on, so their neighbours' counts and shares take in part of that weight.", "The d shell of Ce is wide enough to take in part of the neighbours' states, so its weight in the filled states and at the Fermi level can be too high.", "These states are calculated without spin–orbit coupling, which would split Ce 4f.", "The remaining notes are on the crystal's structure and ground state.", "r²SCAN leaves the 4f electron of trivalent Ce at the Fermi level, which can make an insulator a metal. A partly filled 4f shell has several states in r²SCAN, and a calculation can end in one that is up to 0.1 eV per atom above the lowest.", "r²SCAN can give a metal moments that are too large, or that the real one lacks, and can choose the wrong order."], "caution": "The crystal's structure or ground state is in some doubt; see the notes after the results.", "structure": {"cell": {"a": 4.245, "c": 10.329}, "sites": [["Ce", "2a", 0, 0, 0], ["Cu", "2a", 0, 0, 0.3621], ["Ga", "2a", 0, 0, 0.5922], ["Ga", "4b", 0, 0.5, 0.247]], "relaxed_in": "r²SCAN", "starting_structure": "a measured one from the Crystallography Open Database"}, "values": {"filled_shells": {"Ce 5d": {"electrons_per_atom": 2.3, "centre_eV": -2.46, "lower_mark_eV": -7.0, "upper_mark_eV": -0.4}, "Ce 4f": {"electrons_per_atom": 1.1, "centre_eV": -0.35, "lower_mark_eV": -1.5, "upper_mark_eV": -0.1}, "Cu 3d": {"electrons_per_atom": 9.6, "centre_eV": -3.6, "lower_mark_eV": -4.3, "upper_mark_eV": -2.7}, "Ga 4s": {"electrons_per_atom": 1.1, "centre_eV": -6.47, "lower_mark_eV": -9.6, "upper_mark_eV": -2.3}, "Ga 4p": {"electrons_per_atom": 2.1, "centre_eV": -3.15, "lower_mark_eV": -7.8, "upper_mark_eV": -0.8}}, "states_at_the_fermi_level_per_eV_per_atom": 0.42, "mean_states_per_eV_per_atom_in_ranges_from_the_fermi_level": {"−1.5 to 0 eV": 0.58, "−0.3 to 0 eV": 0.76, "0 to 0.3 eV": 0.34, "0 to 1.5 eV": 1.19}, "shares_at_the_fermi_level_percent": {"Ce 4f": 39, "Ga 4p": 27, "Ce 5d": 22, "Ga 4s": 5, "Cu 3d": 4, "the rest": 3}, "states_at_the_fermi_level_per_eV_per_atom_of_its_element": {"Ce 5d": 0.47, "Ce 4f": 0.83, "Cu 3d": 0.076, "Ga 4s": 0.032, "Ga 4p": 0.19}}, "ground_state": {"method": "r²SCAN", "program": "our DFT code", "energy_above_hull_meV_per_atom": 0, "magnetic_order": "antiferromagnetic", "kind_of_order_is_decided_in_this_method": false}, "notes_on_the_results": {"notes": ["Within 1.5 eV of the Fermi level the density of states, per eV and atom and averaged over about 0.1 eV, is highest (3.74) at the upper end of that range. Within 1.5 eV of the Fermi level it is lowest (0.33) at +0.20 eV.", "The remaining notes are on the crystal's structure and ground state.", "Learned potentials relaxed some other structures of this formula and put them higher, and DFT didn't calculate them, so one may still be lower.", "The magnetic order is undecided, since the lowest states are too close to rank with confidence.", "In its magnetic order, a distortion strains the crystal by up to 0.2% and shifts atoms by up to 0.01 Å, which is averaged out in the structure that is given."]}, "run_times": {"this_property": ["Our DFT code, r²SCAN single point with density of states (10 atoms, 9×9×9 k-mesh, 17×17×17 k-mesh for the density of states, spin-polarised): 12 min on 16 vCPUs (AMD EPYC)."]}}